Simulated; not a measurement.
{"formula": "Ba3Mn2RuO9", "space_group": "R3m", "property": "lattice thermal conductivity", "of": {"temperature_K": 300}, "method": {"name": "harmonic phonons by finite displacements in r²SCAN+U", "program": "Our DFT code for the forces and phonopy 4.13 for the interpolation, with our own scripts for the force constants and sums", "known_error": "In our tests of r²SCAN, 11 of 136 crystals with a measured structure had an imaginary mode, and in 7 crystals whose lowest mode was at 20i to 73i cm⁻¹, VASP's lay within 9 cm⁻¹ of it."}, "notes": ["Its magnetic state has less symmetry than its space group, as has any distortion that comes with it, which can split modes, and where it makes two kinds of one named point, the softer is listed.", "Wavevectors q are in the reciprocal axes of the conventional cell.", "The remaining notes are on the crystal's structure and ground state.", "r²SCAN+U can choose the wrong magnetic order, or give one to a crystal that really has none."], "caution": "The crystal's structure or ground state is in some doubt; see the notes after the results.", "values": {"conductivity_W_per_m_K": null}, "structure": {"cell": {"a": 5.711, "c": 21.327}, "sites": [["Ba", "3a", 0, 0, 0], ["Ba", "3a", 0, 0, 0.217], ["Ba", "3a", 0, 0, 0.4371], ["Mn", "3a", 0, 0, 0.7204], ["Mn", "3a", 0, 0, 0.8366], ["Ru", "3a", 0, 0, 0.6014], ["O", "9b", 0.1466, 0.8534, 0.7776], ["O", "9b", 0.1706, 0.8294, 0.5508], ["O", "9b", 0.1831, 0.8169, 0.3302]], "relaxed_in": "r²SCAN+U (U = 1.7 eV on Mn)", "starting_structure": "a calculated one from the Materials Project"}, "ground_state": {"method": "r²SCAN+U", "program": "our DFT code", "energy_above_hull_meV_per_atom": 12, "magnetic_order": "antiferromagnetic", "kind_of_order_is_decided_in_this_method": false}, "notes_on_the_results": {"notes": ["No conductivity was calculated, since the Boltzmann equation needs every phonon to be real.", "There are imaginary modes at 6 of the 6 wavevectors that were calculated. The lowest calculated mode is 362i cm⁻¹ at q = (1/2, 0, 1/2). It has 88% of its kinetic energy on O. O moves furthest. So the crystal, as calculated, would distort at 0 K.", "The remaining notes are on the crystal's structure and ground state.", "The magnetic order is in doubt, since the runs that ranked the orders may have filled the orbitals differently.", "In its magnetic order, a distortion strains the crystal by up to 0.7% and shifts atoms by up to 0.03 Å, which is averaged out in the structure that is given.", "The crystal has moments on Ru, which has no U, and in our tests on such compounds the gap in r²SCAN+U was typically a third of HSE06's.", "The ground state leaves out spin–orbit coupling, which is strong on Ru, and can change or remove the moments, and with them the order and any gap."]}, "run_times": {"this_property": ["Our DFT code, r²SCAN+U single point, 230 runs (spin-polarised): from 74 s (30 atoms, 180 k-points) to 5.8 min (60 atoms, 90 k-points) on 16 vCPUs, summing to 11 h.", "Our DFT code, PBEsol+U single point, 2 runs (30 atoms, 24 k-points, spin-polarised): 24 to 26 s each on 4 vCPUs (AMD EPYC).", "Our DFT code, PBEsol+U single point, 2 runs (30 atoms, spin-polarised): 38 s (100 k-points) and 51 s (128 k-points) on 16 vCPUs (AMD EPYC).", "Our DFT code, PBEsol+U search for the lowest filling of the orbitals (30 atoms, 9 k-points, spin-polarised, light settings): 99 s on 4 vCPUs (AMD EPYC).", "Our DFT code, PBEsol+U relaxation (30 atoms, 48 k-points, spin-polarised, 8 steps): 37 s on 16 vCPUs (AMD EPYC).", "Our DFT code, PBEsol+U single point with band energies, 2 runs (30 atoms, 100 k-points, spin-polarised): 36 s (bands at 10 k-points) and 82 s (bands at 130 k-points) on 16 vCPUs (AMD EPYC).", "Our DFT code, PBEsol+U DFPT permittivity and Born charges with their ground state (30 atoms, 72 k-points, further k-points of its own for the field's response, spin-polarised): 4.9 min on 16 vCPUs (AMD EPYC).", "phonopy, phonon spectrum and thermal properties from given force constants (15 atoms): 7 s on 4 vCPUs (AMD EPYC).", "phonopy, phonon density of states from given force constants (15 atoms): 4 s on 4 vCPUs (AMD EPYC).", "Together these used 176 vCPU-hours."]}}